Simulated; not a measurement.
{"formula": "K2CuPu3O12", "space_group": "P-1", "property": "electric field gradients and quadrupole couplings", "method": {"name": "r²SCAN+U (U = 1 eV on Pu)", "program": "dft", "known_error": "In our tests on 74 crystals, none a known magnet or with a U, 83 quadrupole couplings lay typically 10% from the measured ones, but small ones can be far off, and in four salts with nearly degenerate d orbitals Fe's Mössbauer splittings were mostly 1.6 to 3 times too large."}, "notes": ["The gradients are for atoms at rest. Vzz is the tensor's principal value of largest size. A coupling is the size of eQVzz/h, for the isotope's tabulated quadrupole moment Q (Stone, IAEA, INDC(NDS)-0833, 2021). A site's number counts its element's sites in the structure's order.", "Spin–orbit coupling is left out, which can move the gradients at and beside Pu. In our tests it moved some heavy elements' by next to nothing, and Bi's in Bi₂Se₃ by over half.", "The gradients are those of the magnetic state, whose order, uneven filling of the orbitals or slight distortion can give a site a gradient or an asymmetry that the structure's symmetry forbids. Where it makes a site's atoms differ, the largest is given. An NQR line leaves out the hyperfine field of that order, which would split it.", "The remaining notes are on the crystal's structure and ground state.", "r²SCAN+U can choose the wrong magnetic order, or give one to a crystal that really has none.", "With a U, an order of the f orbitals can distort a crystal far more than it really does."], "caution": "Some of these results are doubtful; see the notes after them.", "structure": {"cell": {"a": 6.629, "b": 7.165, "c": 7.182, "alpha": 63.42, "beta": 70, "gamma": 65.94}, "sites": [["K", "2i", 0.3679, 0.4006, 0.3484], ["Cu", "1a", 0, 0, 0], ["Pu", "1b", 0, 0, 0.5], ["Pu", "1c", 0, 0.5, 0], ["Pu", "1d", 0.5, 0, 0], ["O", "2i", 0.0689, 0.6558, 0.6665], ["O", "2i", 0.0949, 0.6956, 0.0307], ["O", "2i", 0.1681, 0.9289, 0.2061], ["O", "2i", 0.2608, 0.9829, 0.5305], ["O", "2i", 0.3664, 0.3005, 0.0143], ["O", "2i", 0.3705, 0.1081, 0.7773]], "relaxed_in": "r²SCAN+U (U = 1 eV on Pu)", "starting_structure": "a calculated one from the Alexandria database"}, "values": {"sites": {"K": {"Vzz_1e21_V_per_m2": -1.56, "asymmetry": 0.73, "isotope": "39K", "quadrupole_coupling_size_MHz": 2.28, "highest_NQR_line_MHz": 1.24}, "Cu": {"Vzz_1e21_V_per_m2": -9.82, "asymmetry": 0.21, "Vzz_axis": "at 88° to its shortest bond (to O)", "isotope": "63Cu", "quadrupole_coupling_size_MHz": 52.2, "highest_NQR_line_MHz": 26.3}, "Pu1": {"Vzz_1e21_V_per_m2": null}, "Pu2": {"Vzz_1e21_V_per_m2": null}, "Pu3": {"Vzz_1e21_V_per_m2": null}, "O1": {"Vzz_1e21_V_per_m2": 3.77, "asymmetry": 0.88, "isotope": "17O", "quadrupole_coupling_size_MHz": 2.33, "highest_NQR_line_MHz": 0.63}, "O2": {"Vzz_1e21_V_per_m2": 7.11, "asymmetry": 0.31, "isotope": "17O", "quadrupole_coupling_size_MHz": 4.4, "highest_NQR_line_MHz": 1.3}, "O3": {"Vzz_1e21_V_per_m2": -4.46, "asymmetry": 0.97, "isotope": "17O", "quadrupole_coupling_size_MHz": 2.76, "highest_NQR_line_MHz": 0.734}, "O4": {"Vzz_1e21_V_per_m2": 4.4, "asymmetry": 0.1, "isotope": "17O", "quadrupole_coupling_size_MHz": 2.73, "highest_NQR_line_MHz": 0.816}, "O5": {"Vzz_1e21_V_per_m2": 4.97, "asymmetry": 0.86, "isotope": "17O", "quadrupole_coupling_size_MHz": 3.08, "highest_NQR_line_MHz": 0.833}, "O6": {"Vzz_1e21_V_per_m2": 4.76, "asymmetry": 0.6, "isotope": "17O", "quadrupole_coupling_size_MHz": 2.95, "highest_NQR_line_MHz": 0.833}}}, "ground_state": {"method": "r²SCAN+U", "program": "dft", "energy_above_hull_meV_per_atom": 108, "magnetic_order": "ferromagnetic", "kind_of_order_is_decided_in_this_method": false}, "notes_on_the_results": {"notes": ["In 10²¹ V/m², Vzz comes out as +152 (asymmetry 0.10) at Pu1, +67.0 (asymmetry 0.53) at Pu2 and +124 (asymmetry 0.18) at Pu3. That isn't given as a value, since the f shell may be partly filled, and this calculation can't be relied on for which of its orbitals are filled.", "By Löwdin's projections, Cu's d orbitals hold 9.26 electrons, and dxy + dx²−y² − (dxz + dyz)/2 − dz² is −0.57, with z along the axis of Vzz. These counts move charge from anions to cations, so they compare only between sites with like neighbours, and to about 0.03 electron. A positive imbalance makes Vzz more positive, but uneven p orbitals, which aren't counted, often outweigh it.", "Where the asymmetry is near 1, Vzz's sign and axis say little.", "The remaining notes are on the crystal's structure and ground state.", "The crystal's relaxation began in space group R-3m with 18 atoms in the primitive cell, and didn't keep that symmetry.", "The ground state's moments on plutonium are the spins alone, without the orbital moments that spin–orbit coupling brings. The real moments on plutonium, and their order, may be quite different, or they may vanish.", "The magnetic order is undecided, since the lowest states are too close to rank with confidence.", "The gap depends on the order: in r²SCAN+U and on the same k-points, another state, with opposed spins and no net moment, has a gap that is 0.10 eV wider.", "The electrons with a U may settle in several states, and this is the lowest that a search found in this cell.", "The crystal has moments on Cu, which has no U, and in our tests on such compounds the gap in r²SCAN+U was typically a third of HSE06's."]}, "run_times": {"this_property": ["r²SCAN+U single point with electric field gradients (18 atoms, 180 k-points, spin-polarised): 2.1 min on 16 vCPUs (AMD EPYC).", "r²SCAN+U single point (18 atoms, 180 k-points, spin-polarised): 3.5 min on 16 vCPUs (Intel Xeon).", "Together these used 90 vCPU-minutes."]}}